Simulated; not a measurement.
{"film": "amorphous SrTiO₃", "guest": "Mn", "charge": "+3", "method": "Plane-wave PAW DFT in our DFT code, at Γ, in fixed periodic cells with one added atom of the guest. Many starts were proposed by a learned potential, and r²SCAN found every structure here, with a cutoff of 330 eV, coarse grids and a held total spin. Energies are single points at those structures, with a free spin and the program's search for lower electronic states, in r²SCAN, r²SCAN+rVV10 and PBEsol at 570 eV, and in HSE06 and DD-PBE0 at 510 eV. (The cutoffs are smooth, and the program's warnings quote their upper ends, 10% higher.) Another method may prefer another site, spin or path than r²SCAN's. DD-PBE0 is PBE0 with 1/ε∞ of exact exchange, here 0.26. A full shell with a wide gap was tested for a magnetic state only in r²SCAN. There is no spin–orbit coupling, and no thermal or zero-point term. A cell's highest filled and lowest empty Kohn–Sham levels are given where they lie at the guest, shifted for its images, which can put them outside the gap.", "cells": "The film is modelled by 6 periodic cells, with no surface, which were chosen from 8 for a low energy and a wide gap. First the learned potential PET-MAD-S 1.6 quenched them from the melt at a median rate of about 60 K/ps, with springs to keep hot anions from pairing. r²SCAN, in an earlier build of our DFT code, then aged each by keeping whichever of over 100 local disturbances lowered it, and r²SCAN+rVV10 relaxed it to zero stress. This record uses 2 of them.", "check_against_measurements": "This film and charge haven't been checked. In the method's main check, which it missed, singly charged ions' barriers in SiO₂ and As₂Se₃ were about a quarter too low. Six looser comparisons were from 56% too low to 31% too high, and four disputed or doubtful measurements were missed by factors of 2 to 9.", "known_errors": "Cells' barriers scatter by a median 21% of their mean. A missed chain leaves a barrier too high, and a missed site too low. Searched twice as hard from another seed, 11 barriers under 2.8 eV moved by a mean of 7% (37% at worst). Higher ones are usually too high: 11 moved by a mean of 12% (39% at worst), mostly downwards. The RPA, at r²SCAN's structures, differed from 113 full shells' barriers by a mean of 4%, and VASP's r²SCAN from 14 barriers by 1%. In cells four times as large, 9 barriers at charge +1 moved by a mean of 1.4%, and 3 other saddles weren't found again. Real films have rarer and deeper traps, and other defects, than a few small cells do.", "film_alone": {"atoms_in_a_cell": {"O": 63, "Sr": 21, "Ti": 21}, "density_g_per_cm3": 4.22, "r²SCAN_permittivity_at_Γ_as_a_median_of_three_cells": {"static": 15.32, "optical": 3.8}, "gap_at_Γ_eV": {"r²SCAN": 3.57, "r²SCAN+rVV10": 3.56, "PBEsol": 3.17, "HSE06": 4.8, "DD-PBE0": 5.67}}, "definitions": "A cell's barrier is the highest top on the lowest chain of hops found that takes the guest from its lowest site to a site at least 10 Å away, and counts from the lowest site. The search, in r²SCAN, pulled the guest from the low sites in many directions, ran elastic bands between some of them, converged the saddles that mattered, and relaxed to both sides of each. The other methods were run only at the first site and r²SCAN's one or two highest tops, so they can miss their own highest. It's that atom's own barrier, with no field and no other defect. The charge is the whole cell's, and the barrier has no correction for its images. The film's strain energy is that of its atoms as they stand, with the guest taken away, over the untouched film. Its lasting change compares the last site with the first, each emptied and relaxed. Two of the film's atoms count as bonded up to 0.33 Å over their covalent radii's sum, unless both are Si, Ge, B or P and they share two or more N, O or C neighbours. A bond is listed as broken or made only if their distance also changes by over 0.5 Å, and a metal's contacts with metals, Si or Ge aren't listed.", "this_charge's_mean_energy_over_the_stablest_at_mid-gap_eV": {"r²SCAN": 0.0, "HSE06": 0.04}, "mean_barrier_eV": {"r²SCAN": 2.67, "r²SCAN+rVV10": 2.67, "PBEsol": 2.36, "HSE06": 2.78, "DD-PBE0": 2.79}, "methods_spread_percent_of_r²SCAN's": 16, "methods_agree_on_the_cells'_order": true, "rates": {"about": "log₁₀ of the rate a second of such a move, from each method's mean barrier, with an assumed prefactor of 10¹³ a second, no field, and the film and the charge unchanged. An error of 0.2 eV is 1.5 powers of ten at 400 °C.", "100 °C": {"r²SCAN": -23.1, "r²SCAN+rVV10": -23.1, "PBEsol": -18.9, "HSE06": -24.5, "DD-PBE0": -24.7, "r²SCAN's_slowest_and_fastest_cells": [-28.2, -18.0]}, "400 °C": {"r²SCAN": -7.0, "r²SCAN+rVV10": -7.0, "PBEsol": -4.7, "HSE06": -7.8, "DD-PBE0": -7.9, "r²SCAN's_slowest_and_fastest_cells": [-9.8, -4.2]}}, "by_cell": {"cell 1": {"search": "8 paths that a learned potential proposed, 190 pulls and 6 bands met 157 sites and 35 converged saddles, in 11,495 force calls, of which the last 5,318 gained little or nothing.", "barrier_eV": {"r²SCAN": 3.05, "r²SCAN+rVV10": 3.06, "PBEsol": 2.64, "HSE06": 3.22, "DD-PBE0": 3.24}, "r²SCAN": {"lowest_site": {"film's_bonds_changed": {"broken": {"Sr–O": 13}, "made": {"Sr–O": 8}}, "neighbours_Å": "O 1.88, O 1.88, O 1.89, O 1.93", "guest's_Bader_charge_e": 1.73, "cell's_moment_μB": 4.0, "guest's_Hirshfeld_moment_μB": 3.65, "lowest_empty_level": {"over_the_film's_valence_edge_eV": 2.4, "share_on_the_guest": 0.77}, "film's_strain_energy_eV": 6.38, "atoms_within_3.6_Å_of_the_guest_xyz": "O 1.71 -0.70 0.36; O 0.00 -0.86 -1.68; O -1.61 0.70 -0.72; O -0.08 0.78 1.76; Ti -1.52 0.22 -2.59; Ti 1.92 -2.50 -0.30; Ti -0.82 -0.38 3.04; O -1.70 -1.65 2.15; O 0.36 -3.18 0.27; Sr -1.74 -2.73 -1.00; Ti 1.50 -0.40 -3.07"}, "highest_top": {"distance_from_the_lowest_site_Å": 7.6, "film's_bonds_changed_since_then": {"broken": {"Sr–O": 18, "Ti–O": 4}, "made": {"Ti–O": 6, "Sr–O": 21}}, "neighbours_Å": "O 1.77, O 1.82, O 1.82, O 2.57, Sr 2.76", "guest's_Bader_charge_e": 1.57, "cell's_moment_μB": 4.0, "guest's_Hirshfeld_moment_μB": 3.49, "highest_filled_level": {"over_the_film's_valence_edge_eV": 0.41, "share_on_the_guest": 0.44}, "lowest_empty_level": {"over_the_film's_valence_edge_eV": 1.61, "share_on_the_guest": 0.5}, "film's_strain_energy_eV": 7.38, "atoms_within_3.6_Å_of_the_guest_xyz": "O 1.04 1.28 -0.65; O 0.17 0.17 1.80; O -1.34 -0.89 -0.86; O -1.02 2.22 0.77; Sr -1.99 -1.08 1.59; Ti -0.31 2.77 -0.83; O 0.77 -2.37 -1.57; Sr 2.12 1.84 1.55; Sr 0.14 -0.14 -3.26; Ti -0.98 -2.85 -1.58; Ti -1.03 1.76 2.80; O 2.68 -2.14 0.97"}, "hops": [{"top_eV": 2.02, "neighbours_at_the_top_Å": "O 1.85, O 1.86, O 1.96, O 2.09, O 2.62", "next_site_eV": 1.74, "neighbours_there_Å": "O 1.82, O 1.85, O 1.91, O 1.91, Sr 2.88", "guest_moves_Å": 2.7, "film's_largest_move_Å": 1.8, "lesser_sites_passed": 2}, {"top_eV": 2.38, "neighbours_at_the_top_Å": "O 1.85, O 1.86, O 1.87, O 2.08, O 2.47, Sr 2.88", "next_site_eV": 0.64, "neighbours_there_Å": "O 1.89, O 1.90, O 1.96, O 2.04, O 2.08, O 2.63", "guest_moves_Å": 1.8, "film's_largest_move_Å": 1.7, "lesser_sites_passed": 1}, {"top_eV": 2.62, "top_is": "the highest point of a pull or a band, as no saddle converged", "neighbours_at_the_top_Å": "O 1.72, O 1.90, O 1.90, O 2.38, Sr 2.87", "next_site_eV": 2.13, "neighbours_there_Å": "O 1.74, O 1.93, O 1.98, O 2.15, O 2.17", "guest_moves_Å": 1.3, "film's_largest_move_Å": 1.3, "lesser_sites_passed": 1}, {"top_eV": 2.67, "neighbours_at_the_top_Å": "O 1.73, O 1.88, O 1.93, O 1.96, Sr 2.93", "next_site_eV": 2.04, "neighbours_there_Å": "O 1.86, O 1.92, O 1.94, O 1.98, O 2.12, Sr 2.85", "guest_moves_Å": 2.7, "film's_largest_move_Å": 1.4, "lesser_sites_passed": 2}, {"top_eV": 3.05, "neighbours_at_the_top_Å": "O 1.77, O 1.82, O 1.82, O 2.57, Sr 2.76", "next_site_eV": 0.58, "neighbours_there_Å": "O 1.86, O 1.87, O 1.96, O 2.06, O 2.08", "guest_moves_Å": 3.6, "film's_largest_move_Å": 2.4, "lesser_sites_passed": 2}, {"top_eV": 1.79, "neighbours_at_the_top_Å": "O 1.80, O 1.89, O 1.91, O 2.12, O 2.62", "next_site_eV": 1.73, "neighbours_there_Å": "O 1.80, O 1.87, O 1.90, O 2.04", "guest_moves_Å": 1.6, "film's_largest_move_Å": 0.9}], "film's_bonds_changed_at_the_end": {"broken": {"Sr–O": 22, "Ti–O": 4}, "made": {"Sr–O": 19, "Ti–O": 7}}, "lasting_change_in_the_film_eV": 1.03}}, "cell 2": {"search": "5 paths that a learned potential proposed, 311 pulls and 13 bands met 148 sites and 35 converged saddles, in 11,761 force calls, of which the last 4,074 gained little or nothing.", "barrier_eV": {"r²SCAN": 2.29, "r²SCAN+rVV10": 2.29, "PBEsol": 2.07, "HSE06": 2.33, "DD-PBE0": 2.34}, "r²SCAN": {"lowest_site": {"film's_bonds_changed": {"made": {"Sr–O": 1}}, "neighbours_Å": "O 1.87, O 1.88, O 1.95, O 1.99, O 2.10", "guest's_Bader_charge_e": 1.73, "cell's_moment_μB": 4.0, "guest's_Hirshfeld_moment_μB": 3.53, "highest_filled_level": {"over_the_film's_valence_edge_eV": 0.04, "share_on_the_guest": 0.48}, "lowest_empty_level": {"over_the_film's_valence_edge_eV": 2.1, "share_on_the_guest": 0.51}, "film's_strain_energy_eV": 4.81, "atoms_within_3.6_Å_of_the_guest_xyz": "O 0.45 -1.38 -1.18; O -1.21 -1.09 0.93; O -0.50 1.23 1.42; O 0.63 1.16 -1.49; O 1.52 -0.53 1.33; Ti 0.13 -0.80 2.60; Ti 1.09 -0.36 -2.61; Ti -2.38 0.44 1.65; O -2.94 1.30 0.08; Sr -0.41 3.25 0.02; Sr 3.58 -0.13 -0.14"}, "highest_top": {"distance_from_the_lowest_site_Å": 9.2, "film's_bonds_changed_since_then": {"broken": {"Sr–O": 11}, "made": {"Sr–O": 8}}, "neighbours_Å": "O 1.82, O 1.86, O 1.95, O 2.03, O 2.47", "guest's_Bader_charge_e": 1.69, "cell's_moment_μB": 4.0, "guest's_Hirshfeld_moment_μB": 3.51, "highest_filled_level": {"over_the_film's_valence_edge_eV": -0.08, "share_on_the_guest": 0.41}, "lowest_empty_level": {"over_the_film's_valence_edge_eV": 1.87, "share_on_the_guest": 0.51}, "film's_strain_energy_eV": 6.57, "atoms_within_3.6_Å_of_the_guest_xyz": "O -1.06 1.36 0.58; O 1.15 -1.33 0.61; O 1.68 0.96 -0.18; O -1.74 -0.96 -0.39; O 0.21 -0.43 -2.42; Ti -2.70 0.35 0.96; Ti 2.80 -0.78 -0.17; Sr 0.19 -2.68 -1.21; O -1.68 -0.78 2.34; Sr -1.94 1.08 -2.15; Sr 1.47 1.82 2.28; Ti 1.76 2.72 -1.06"}, "hops": [{"top_eV": 2.0, "neighbours_at_the_top_Å": "O 1.76, O 1.86, O 1.86", "next_site_eV": 1.15, "neighbours_there_Å": "O 1.81, O 1.87, O 1.89, O 1.97", "guest_moves_Å": 1.2, "film's_largest_move_Å": 1.2}, {"top_eV": 1.82, "neighbours_at_the_top_Å": "O 1.78, O 1.78, O 1.85", "next_site_eV": 1.05, "neighbours_there_Å": "O 1.82, O 1.86, O 1.91, O 1.94, Sr 2.98", "guest_moves_Å": 1.5, "film's_largest_move_Å": 1.0, "lesser_sites_passed": 1}, {"top_eV": 2.16, "neighbours_at_the_top_Å": "O 1.82, O 1.85, O 1.95, O 1.96", "next_site_eV": 0.55, "neighbours_there_Å": "O 1.87, O 1.92, O 1.96, O 1.97, O 2.19", "guest_moves_Å": 3.7, "film's_largest_move_Å": 0.6, "lesser_sites_passed": 3}, {"top_eV": 2.14, "neighbours_at_the_top_Å": "O 1.79, O 1.88, O 1.89, O 1.90, Sr 3.44", "next_site_eV": 1.36, "neighbours_there_Å": "O 1.86, O 1.88, O 1.89, O 1.94, O 2.13", "guest_moves_Å": 3.3, "film's_largest_move_Å": 1.3, "lesser_sites_passed": 5}, {"top_eV": 2.29, "neighbours_at_the_top_Å": "O 1.82, O 1.86, O 1.95, O 2.03, O 2.47", "next_site_eV": 1.69, "neighbours_there_Å": "O 1.79, O 1.91, O 1.92, O 2.02, O 2.45", "guest_moves_Å": 2.2, "film's_largest_move_Å": 1.5, "lesser_sites_passed": 2}, {"top_eV": 2.2, "neighbours_at_the_top_Å": "O 1.80, O 1.84, O 1.87, O 2.19, Sr 3.11", "next_site_eV": 1.26, "neighbours_there_Å": "O 1.85, O 1.86, O 1.92, O 2.05, O 2.17", "guest_moves_Å": 1.3, "film's_largest_move_Å": 1.1, "lesser_sites_passed": 1}], "film's_bonds_changed_at_the_end": {"broken": {"Sr–O": 2}, "made": {"Sr–O": 2}}, "lasting_change_in_the_film_eV": 0.0}}}, "doubts": ["Some of these results are doubtful; see the notes after them."], "notes_on_the_results": {"doubts": ["In cell 1 the guest leaves the film damaged, so a lower way probably exists, which may be a collective one."]}, "run_times": ["further relaxations at one charge, in r²SCAN at the searches' cutoff, in our DFT code, 2 runs (106 atoms): 200 to 215 s each on one H100.", "a stretch of the search for hops, in r²SCAN at the searches' cutoff, in our DFT code, 5 runs (106 atoms): 635 to 1,274 s each on one H100.", "searches for saddles and their ends with a learned potential, and not DFT, 4 runs (106 atoms): 346 to 875 s each on one shared H100.", "saddles from proposed paths, in r²SCAN at the searches' cutoff, in our DFT code, 2 runs (106 atoms): 149 to 417 s each on one H100.", "single points in r²SCAN, with the search for lower states, in our DFT code, 7 runs (105 to 106 atoms): 162 to 804 s each on 8 vCPUs (AMD EPYC 9755).", "single points in r²SCAN, then r²SCAN+rVV10, then PBEsol, with the search for lower states, in our DFT code, 5 runs (106 atoms): 222 to 338 s each on 8 vCPUs (AMD EPYC 9755).", "single points in HSE06, then DD-PBE0, with the search for lower states, in our DFT code, 5 runs (106 atoms): 30 to 47 s each on one H100.", "relaxations of the film with the guest taken out, in r²SCAN at the searches' cutoff, in our DFT code, 2 runs (105 atoms): 300 to 720 s each on 4 vCPUs (AMD EPYC 9755).", "bands that could complete a lower chain, in r²SCAN at the searches' cutoff, in our DFT code, 2 runs (106 atoms): 55 to 131 s each on one H100."]}